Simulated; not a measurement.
{"formula": "NH6AsO4", "space_group": "I-42d", "property": "band gap under pressure", "method": {"name": "r²SCAN, from cells of slightly less and more volume with the shape and atoms relaxed, at 0 K", "program": "dft", "known_error": "In our tests of r²SCAN on nine mostly stiff crystals without moments, the gap's dE/d ln V was on average 1.0 eV from the measured one and its dE/dP 7 meV per GPa, though a soft crystal's error per GPa can be many times that."}, "notes": ["The remaining notes are on the crystal's structure and ground state.", "The gap in r²SCAN is typically 20 to 30% too narrow, by our tests."], "caution": "Some of these results are doubtful; see the notes after them.", "structure": {"cell": {"a": 7.583, "c": 7.798}, "sites": [["N", "4a", 0, 0, 0], ["H", "8d", 0.3451, 0.25, 0.125], ["H", "16e", 0.0194, 0.6104, 0.3245], ["As", "4b", 0, 0, 0.5], ["O", "16e", 0.0916, 0.6604, 0.8718]], "relaxed_in": "r²SCAN", "starting_structure": "a calculated one from the Materials Project"}, "values": {"gap_slope_with_pressure_meV_per_GPa": 73.9, "gap_slope_with_log_volume_eV": -2.1, "least_direct_gap_slope_with_log_volume_eV": -2.29, "hydrostatic_bulk_modulus_GPa": 28.4}, "ground_state": {"method": "r²SCAN", "program": "dft", "energy_above_hull_meV_per_atom": 34, "band_gap_eV": 5.08, "magnetic_order": "none"}, "notes_on_the_results": {"notes": ["With 2% less and more volume (steps of 0.02 in ln V), and the shape and atoms relaxed, the pressure changes by +0.61 and −0.53 GPa, which is a bulk modulus of 28.4 GPa. Each 1% of volume changes a by 0.06% and c by 0.88%.", "The r²SCAN gap changes by +42 meV when squeezed and by −42 meV when stretched, so dE/d ln V is −2.10 eV and dE/dP is 73.9 meV per GPa.", "The least direct gap changes by +45 meV when squeezed and by −47 meV when stretched, so its dE/d ln V is −2.29 eV and its dE/dP is 80.8 meV per GPa.", "A small strain leads to a lower energy, so the structure may be unstable, and these results are for it with its symmetry kept.", "The remaining notes are on the crystal's structure and ground state.", "Learned potentials relaxed some other structures of this formula and put them higher, and DFT didn't calculate them, so one may still be lower."]}, "run_times": {"this_property": ["r²SCAN relaxation in a fixed cell, 5 runs (24 atoms, 192 k-points): from 10 s (1 step) to 18 s (5 steps) on 16 vCPUs (AMD EPYC), summing to 70 s.", "r²SCAN single point with band energies, 3 runs (24 atoms, 45 k-points, bands at 39 k-points): 7 to 9 s each on 16 vCPUs (AMD EPYC), summing to 25 s.", "Together these used 25 vCPU-minutes."]}}